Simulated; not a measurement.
{"formula": "OsAsTe", "space_group": "P2_1/c", "property": "Bader charges", "method": {"name": "r²SCAN, with Bader's analysis of the density", "program": "our DFT code", "known_error": "In our tests on over 100 crystals, our DFT code's and VASP's mean charges of an element differed by 0.01 e in the median, and by about 0.3 e at most, in perchlorates, where our DFT code's match a calculation with all the electrons."}, "notes": ["A Bader charge is not an oxidation state: in a salt it's usually smaller, and in an alloy it also counts how the atoms share the space.", "Our own script averages the atoms' charges, and gives any maximum of the density on a bond between two like atoms of a non-metal or metalloid to those atoms.", "The values leave out spin–orbit coupling.", "The remaining notes are on the crystal's structure and ground state.", "The gap in r²SCAN is typically 20 to 30% too narrow, by our tests."], "values": {"mean_charges_e": {"Os": -0.09, "As": -0.01, "Te": 0.1}, "mean_basin_volumes_Å3": {"Os": 18.2, "As": 18.2, "Te": 23.9}}, "structure": {"cell": {"a": 6.402, "b": 6.333, "c": 6.458, "beta": 112.91}, "sites": [["Os", "4e", 0.2154, 0.0088, 0.2042], ["As", "4e", 0.1463, 0.1441, 0.8295], ["Te", "4e", 0.3448, 0.6242, 0.131]], "relaxed_in": "r²SCAN", "starting_structure": "a calculated one from the Open Quantum Materials Database"}, "ground_state": {"method": "r²SCAN", "program": "our DFT code", "energy_above_hull_meV_per_atom": 0, "magnetic_order": "none"}, "run_times": {"this_property": ["Our DFT code, r²SCAN single point with Bader charges (12 atoms, 180 k-points): 54 s on 4 vCPUs (Intel Xeon)."]}}